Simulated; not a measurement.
{"series": "desorption of a radical, as the reaction changes (crystal: InP; face: (001)-2×2; cover of the other sites: H; other atom's group: H; at a surface P atom)", "what_changes": "the reaction", "about": "These values are gathered from the members' own records, and the series may have further members that aren't given here. A pair of members is compared in the methods that have both. The methods disagree on it if two put it in opposite orders, each by more than any stated margin, and it's otherwise too close to tell if one is within that margin. Signs are counted likewise. A percentage is null where the mean size is within the margin. Agreement between methods doesn't show that they're right.", "quantities": [{"quantity": "the desorption energy, in eV", "methods_and_checks": ["Plane-wave PAW DFT on slabs in the DFT code, with no zero-point terms. A learned potential proposed the structures, r²SCAN+rVV10 converged them, and any other method is a single point on those. Too few measurements were found to check this sort of step. Against the measured barrier to methyl's desorption from GaAs(001), whose face and coverage needn't be ours, r²SCAN+rVV10 was 0.37 eV too low (19% of its size). On the same structures the error was 0.26 eV (13%) in HSE06-D3(BJ), 0.36 eV (18%) in rev-vdW-DF2, 0.74 eV (38%) in RPBE. RPBE has no dispersion term, so can put a state that dispersion binds, as it does a large adsorbed molecule, far too high. The methods' agreement is therefore also counted without it."], "members": [{"member": "CH₃* → CH₃(g)", "r²SCAN+rVV10": 2.96, "HSE06-D3(BJ)": 3.21, "rev-vdW-DF2": 3.07, "RPBE": 2.71}, {"member": "H* → H(g)", "r²SCAN+rVV10": 3.32, "HSE06-D3(BJ)": 3.37, "rev-vdW-DF2": 3.36, "RPBE": 3.18}], "agreement": {"margin": 0.03, "all methods but RPBE": {"on_each_member's_sign": {"agree": 2, "disagree": 0}, "on_each_pair's_order": {"agree": 1, "disagree": 0}}, "all methods": {"on_each_member's_sign": {"agree": 2, "disagree": 0}, "on_each_pair's_order": {"agree": 1, "disagree": 0}}, "HSE06-D3(BJ) against r²SCAN+rVV10": {"on_each_member's_sign": {"agree": 2, "disagree": 0}, "on_each_pair's_order": {"agree": 1, "disagree": 0}, "mean_difference": 0.15, "mean_absolute_difference_as_percent_of_the_mean_size": 4.8, "mean_absolute_difference_in_changes_between_members_as_percent_of_their_mean_size": 55.6}, "rev-vdW-DF2 against r²SCAN+rVV10": {"on_each_member's_sign": {"agree": 2, "disagree": 0}, "on_each_pair's_order": {"agree": 1, "disagree": 0}, "mean_difference": 0.075, "mean_absolute_difference_as_percent_of_the_mean_size": 2.4, "mean_absolute_difference_in_changes_between_members_as_percent_of_their_mean_size": 19.4}, "RPBE against r²SCAN+rVV10": {"on_each_member's_sign": {"agree": 2, "disagree": 0}, "on_each_pair's_order": {"agree": 1, "disagree": 0}, "mean_difference": -0.195, "mean_absolute_difference_as_percent_of_the_mean_size": 6.2, "mean_absolute_difference_in_changes_between_members_as_percent_of_their_mean_size": 30.6}}}]}